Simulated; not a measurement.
{"formula": "NbON", "space_group": "P2_1/c", "property": "point defect", "of": {"defect": "F on O's site"}, "method": {"name": "HSE06 supercell at one k-point, with the atoms held where r²SCAN left them after a search in PBEsol, and corrected for its size", "program": "VASP 6.6.1, with our DFT code for the band gap and the permittivities, and pydefect 0.10.1 for the correction", "known_error": "Twenty donors' levels were 0.13 eV from measured ones on average, but the eight deeper than 0.1 eV were 0.3 off and the worst 1.2."}, "notes": ["Charges from +1 to −1 were calculated, in a supercell of 96 atoms whose images lie 10.4 Å apart. There, at one mean-value k-point, away from Γ, VASP relaxed ten defect structures with PBEsol, and then, with r²SCAN, the best at each charge that the defect held. A relaxation stops, often at its first step in the second functional, once it is predicted to gain under 4 meV more in the first or 8 meV in the second, and that gain is counted. One that runs out of steps may have up to 50 meV left. The size correction (after Kumagai and Oba) uses a static permittivity of 22 to 40 by axis.", "Only the nearest neighbours are listed, so longer bonds may be left out.", "A shallow level's depth isn't the hybrid's own, since the model takes its mass and permittivity from the study in r²SCAN. In such a compound of Nb, HSE06's gap may be too wide as well as too narrow, and the levels' depths err with it.", "The remaining notes are on the crystal's structure and ground state.", "The gap in r²SCAN is typically 20 to 30% too narrow, by our tests."], "caution": "Some of these results are doubtful; see the notes after them.", "structure": {"cell": {"a": 4.982, "b": 5.04, "c": 5.197, "beta": 99.72}, "sites": [["Nb", "4e", 0.2074, 0.0483, 0.2804], ["O", "4e", 0.4394, 0.1782, 0.6503], ["N", "4e", 0.0547, 0.7451, 0.5253]], "relaxed_in": "r²SCAN", "starting_structure": "a measured one from the Crystallography Open Database"}, "values": {"host_band_gap_eV": 2.76, "stable_charges": [1, 0], "transition_levels": [{"charges": "+1/0", "above_valence_band_eV": 2.74, "below_conduction_band_eV": 0.02, "kind": "shallow donor"}]}, "ground_state": {"method": "r²SCAN", "program": "our DFT code", "energy_above_hull_meV_per_atom": 0, "magnetic_order": "none"}, "notes_on_the_results": {"notes": ["VASP then ran HSE06 on two of the defect's structures and on the perfect cell, with the atoms held. Those are the states that were stable in r²SCAN or might become so, and the hybrid hasn't tested any other charge. The valence-band top is the perfect cell's highest level, moved by r²SCAN's step from its k-point to the true top, and the gap of 2.8 eV is HSE06's by our DFT code.", "As the Fermi level rises through the gap, the defect's charge goes from +1 to 0. (+1/0) is shallow: no deeper state of its electron was found, and a hydrogen-like model with a calculated band mass of 1.1 free-electron masses binds it by roughly 0.019 eV. No negative state was found to be stable in the gap.", "Counting from the valence-band top, the study from r²SCAN's energies, in the same gap, has (+1/0) shallow, about 0.019 eV from the conduction-band bottom by a hydrogen-like model.", "At a charge of +1, it has 3 Nb at 2.15 to 2.28 Å, 1 N at 2.49 Å and 1 O at 2.51 Å, where O had 3 Nb at 1.99 to 2.17 Å, 1 N at 2.51 Å and 1 O at 2.52 Å.", "In HSE06 some of the charge is in a band at a charge of 0, so that state is left out.", "At a charge of −1 the extra electrons spread widely from each of the search's usual starting structures that settled in PBEsol, whose conduction band lies too low. So four distorted starting structures were relaxed again at a k-point where that band lies 0.21 eV higher. None gave a settled structure with those electrons localised in the gap. A DX centre isn't ruled out.", "These further numbers aren't settled. A state at a charge of 0 isn't counted, since some of the charge is in a band. If it is counted, then by HSE06's own states, at +1 and 0, (+1/0) lies 0.15 eV below the conduction-band bottom. The energy of so spread an electron depends on the cell. At its one k-point, the perfect crystal's lowest empty level lies 0.03 eV above the conduction-band bottom, and the electron gains up to 0.13 eV by exchange with itself."]}, "run_times": {"this_property": ["Our DFT code, r²SCAN single point (12 atoms, 80 k-points): 10 s on 4 vCPUs (Intel Xeon Platinum 8488C).", "Our DFT code, HSE06 single point with band energies (12 atoms, 80 k-points, bands at 5 k-points): 65 s on 16 vCPUs (AMD EPYC).", "Our DFT code, r²SCAN single point with band energies (12 atoms, 160 k-points, bands at 4 k-points): 11 s on 4 vCPUs (AMD EPYC).", "Our DFT code, r²SCAN DFPT Γ-point phonons, permittivity and Born charges with their ground state (12 atoms, 120 k-points, further k-points of its own for the field's response): 26 s on 16 vCPUs (AMD EPYC).", "pydefect, finite-size charge corrections, 13 runs: 2 to 3 s each on 4 vCPUs, summing to 34 s.", "Its runs, timed or not, include those on the perfect crystal, and the semilocal search for the defect's structures."]}}